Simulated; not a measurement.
{"formula": "Na2CdBr2Cl2", "space_group": "Cmmm", "property": "refractive index and optical absorption", "method": {"name": "r²SCAN+rVV10 by independent particles, moved to HSE06's gap, without excitons, local fields, phonons or spin–orbit coupling", "program": "dft", "known_error": "In our tests on 54 crystals with direct gaps over 1.2 eV, it missed the refractive index measured below the gap by 3% on average, while Abbe numbers were about a quarter too high, and absorption near the edge was often only half the measured."}, "notes": ["The onsets rest on HSE06's gap, which is too narrow in such halides, and leave out excitons, which lower a real edge and so take back part of that error. In our tests on five, that gap lay from 1.5 eV under the measured edge of absorption to 0.3 above it.", "The remaining notes are on the crystal's structure and ground state.", "The gap of a halide in r²SCAN+rVV10 is typically 25 to 35% too narrow, by our tests."], "structure": {"cell": {"a": 7.787, "b": 11.749, "c": 3.936}, "sites": [["Na", "4e", 0.25, 0.25, 0], ["Cd", "2c", 0.5, 0, 0.5], ["Br", "4g", 0.2498, 0, 0], ["Cl", "4j", 0, 0.2723, 0.5]], "relaxed_in": "r²SCAN+rVV10", "starting_structure": "a calculated one, made by putting other elements into a structure from the Materials Project or the Crystallography Open Database and relaxing it with the learned potential PET-OMat"}, "values": {"refractive_index_at_long_wavelengths": 1.76, "electronic_permittivity": 3.1, "refractive_index_at_589_nm": 1.79, "refractive_index_at_589_nm_by_polarisation": {"along a": 1.8, "along b": 1.77, "along c": 1.81}, "birefringence_at_long_wavelengths": 0.036, "birefringence_at_589_nm": 0.042, "abbe_number": 33, "onset_of_direct_absorption_at_1_per_μm_eV": 4.97, "onset_above_band_gap_eV": 0.59, "onset_of_direct_absorption_at_10_per_μm_eV": 5.42, "direct_absorption_at_589_nm_per_μm": 0, "efficiency_of_an_ideal_solar_cell_0.5_μm_thick_by_direct_absorption_percent": 0.0}, "ground_state": {"method": "r²SCAN+rVV10", "program": "dft", "energy_above_hull_meV_per_atom": 10, "magnetic_order": "none"}, "notes_on_the_results": {"notes": ["Every transition is moved up by 0.64 eV, which makes the least direct gap 4.43 eV, as in HSE06. The band gap in HSE06 is 4.38 eV, and without phonons nothing is absorbed between the two.", "The transition across r²SCAN+rVV10's least direct gap, at Γ, is forbidden or nearly so: its Kane energy 2|p|²/m is under 0.01 eV. The first transition at that point whose mean Kane energy is 1 eV or more lies 0.52 eV higher.", "Direct absorption that is under 1 per μm, but can still matter in a thick piece, begins at the least direct gap of 4.43 eV.", "Some polarisation reaches 1 per μm at 4.94 eV, and at 5.09 eV all of them do, a spread of 0.15 eV. By axis, it is first reached at 4.94 eV along a, 5.09 eV along b and 5.03 eV along c.", "Up to 11 eV, the mean ε₂, smoothed by 0.1 eV, has peaks of 4.4 at 8.0 eV and 4.2 at 9.8 eV.", "The remaining notes are on the crystal's structure and ground state.", "The crystal's relaxation began in space group Pbam with 14 atoms in the primitive cell, and ended within 0.03 Å of the higher symmetry of space group Cmmm."]}, "run_times": {"this_property": ["HSE06 single point with band energies (7 atoms, 45 k-points, bands at 5 k-points): 9 s on 16 vCPUs (Intel Xeon).", "r²SCAN+rVV10 single point with independent-particle optics (7 atoms, 96 k-points, 24-point k-mesh for the optics, 67 bands, k·p interpolation between the k-points): 36 s on 4 vCPUs (Intel Xeon).", "r²SCAN+rVV10 single point with independent-particle optics (7 atoms, 96 k-points, 1 k-point for the optics, 17 empty bands): 19 s on 4 vCPUs (Intel Xeon).", "Together these used 6.1 vCPU-minutes."]}}